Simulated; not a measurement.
{"formula": "CaCuPtO4", "space_group": "Imma", "property": "electric field gradients and quadrupole couplings", "method": {"name": "r²SCAN+U (U = 3 eV on Cu)", "program": "dft", "known_error": "In our tests on 74 crystals, none a known magnet or with a U, 83 quadrupole couplings lay typically 10% from the measured ones, but small ones can be far off, and in four salts with nearly degenerate d orbitals Fe's Mössbauer splittings were mostly 1.6 to 3 times too large."}, "notes": ["The gradients are for atoms at rest. Vzz is the tensor's principal value of largest size. A coupling is the size of eQVzz/h, for the isotope's tabulated quadrupole moment Q (Stone, IAEA, INDC(NDS)-0833, 2021). A site's number counts its element's sites in the structure's order.", "Spin–orbit coupling is left out, which can move the gradients at and beside Pt. In our tests it moved some heavy elements' by next to nothing, and Bi's in Bi₂Se₃ by over half.", "The remaining notes are on the crystal's structure and ground state.", "In our tests on ten oxides and oxychlorides of divalent Cu, the gap in r²SCAN with a U missed measured ones by 0.4 eV on average, and was from 1.0 too narrow to 0.4 too wide.", "r²SCAN+U can choose the wrong magnetic order, or give one to a crystal that really has none.", "Where Cu is beyond divalent, the gap and the moments can be false: r²SCAN with a U gave both to LaCuO₃, whose films are paramagnetic metals (Wang et al., arXiv:2504.07369, 2025)."], "caution": "Some of these results are doubtful; see the notes after them.", "values": {"sites": {"Ca": {"Vzz_1e21_V_per_m2": -1.3, "asymmetry": 0.08, "isotope": "43Ca", "quadrupole_coupling_size_MHz": 1.29, "highest_NQR_line_MHz": 0.276}, "Cu": {"Vzz_1e21_V_per_m2": -14.3, "asymmetry": 0.22, "Vzz_axis": "at 87° to its shortest bond (to O)", "isotope": "63Cu", "quadrupole_coupling_size_MHz": 76.1, "highest_NQR_line_MHz": 38.4}, "Pt": {"Vzz_1e21_V_per_m2": null}, "O1": {"Vzz_1e21_V_per_m2": 8.77, "asymmetry": 0.73, "isotope": "17O", "quadrupole_coupling_size_MHz": 5.43, "highest_NQR_line_MHz": 1.5}, "O2": {"Vzz_1e21_V_per_m2": -12.2, "asymmetry": 0.64, "isotope": "17O", "quadrupole_coupling_size_MHz": 7.56, "highest_NQR_line_MHz": 2.12}}}, "structure": {"cell": {"a": 5.949, "b": 6.248, "c": 9.541}, "sites": [["Ca", "4e", 0, 0.25, 0.6545], ["Cu", "4c", 0.25, 0.25, 0.25], ["Pt", "4a", 0, 0, 0], ["O", "8h", 0, 0.0407, 0.2111], ["O", "8i", 0.215, 0.25, 0.9914]], "relaxed_in": "r²SCAN+U (U = 3 eV on Cu)", "starting_structure": "a calculated one from the Alexandria database"}, "ground_state": {"method": "r²SCAN+U", "program": "dft", "energy_above_hull_meV_per_atom": 75, "magnetic_order": "antiferromagnetic"}, "notes_on_the_results": {"notes": ["In 10²¹ V/m², Vzz comes out as −9.31 (asymmetry 0.85) at Pt. That isn't given as a value, since it's what is left of large parts that cancel, on which our codes have disagreed.", "By Löwdin's projections, Cu's d orbitals hold 9.31 electrons, and dxy + dx²−y² − (dxz + dyz)/2 − dz² is −0.61, with z along the axis of Vzz. These counts move charge from anions to cations, so they compare only between sites with like neighbours, and to about 0.03 electron. A positive imbalance makes Vzz more positive, but uneven p orbitals, which aren't counted, often outweigh it.", "The gradients are those of the magnetic state, whose order, uneven filling of the orbitals or slight distortion can give a site a gradient or an asymmetry that the structure's symmetry forbids. Where it makes a site's atoms differ, the largest is given. Vzz runs from −1.30 to −1.27 at Ca. An NQR line leaves out the hyperfine field of that order, which would split it.", "Where the asymmetry is near 1, Vzz's sign and axis say little.", "The remaining notes are on the crystal's structure and ground state.", "The electrons with a U may settle in several states, and this is the lowest that a search found in this cell."]}, "run_times": {"this_property": ["r²SCAN+U single point with electric field gradients (28 atoms, 128 k-points, spin-polarised): 61 s on 16 vCPUs (AMD EPYC).", "r²SCAN+U single point (28 atoms, 128 k-points, spin-polarised): 69 s on 16 vCPUs (AMD EPYC).", "Together these used 35 vCPU-minutes."]}}